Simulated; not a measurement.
{"formula": "Sc4SiSe2S", "space_group": "P2/m", "property": "a calculation that gave no result", "of": {"calculation": "a search for hops corrected by DFT", "settings": {"ion": "S", "by": "interstitial", "directions": 1}}, "method": {"name": "a search for hops corrected by DFT, for the crystal as relaxed in r²SCAN", "program": "UPET 0.3.1, and the DFT code"}, "structure": {"cell": {"a": 6.604, "b": 3.803, "c": 6.686, "beta": 109.2}, "sites": [["Sc", "2m", 0.2534, 0, 0.7715], ["Sc", "2n", 0.2416, 0.5, 0.2325], ["Si", "1a", 0, 0, 0], ["Se", "1f", 0, 0.5, 0.5], ["Se", "1g", 0.5, 0, 0.5], ["S", "1e", 0.5, 0.5, 0]], "relaxed_in": "r²SCAN", "starting_structure": "a calculated one from the Alexandria database"}, "ground_state": {"method": "r²SCAN", "program": "dft", "energy_above_hull_meV_per_atom": 13, "magnetic_order": "none"}, "notes_on_the_results": {"notes": ["No barrier is given for interstitial S, since one candidate hop's saddle wasn't reached or wasn't sought, and the learned potential's rough energy halfway along it, 0.57 eV in this supercell, leaves open that this hop gives a lower path, once 0.34 eV is allowed for that energy's error. The search ran in the learned potential PET-MAD, in a supercell of 64 atoms that repeats every 10.8 Å, with the crystal's lattice held. The interstitial is neutral, since the crystal is a metal. As the potential relaxes it in this supercell, without DFT, the interstitial can rest in several forms. Form A is at (0.09, 0.50, 0.91), with 2 Si at 2.24 Å and 4 Sc at 2.39 to 2.53 Å. Form B, which is 0.05 eV higher, is at (0.32, 0.00, 0.10), with 1 Si at 2.16 Å and 4 Sc at 2.39 to 2.57 Å. Form C, which is 0.23 eV higher, is at (0.09, 0.00, 0.30), with 1 Si at 2.14 Å and 4 Sc at 2.40 to 2.74 Å. Form D, which is 0.26 eV higher, is at (0.36, 0.50, 0.64), with 4 Sc at 2.40 to 2.48 Å, 3 Se at 2.80 to 2.84 Å and 1 S at 2.77 Å. In r²SCAN, form B is the lowest, and form A is as low, form C is 0.32 eV higher and form D is 0.35 eV higher. Energies are counted from the interstitial's lowest form, and the potential's values, in the same supercell, are in brackets. Those values, all of the potential's other figures below and the lengths of the hops come from structures that the potential relaxed and DFT didn't. The potential's figures are counted from its own lowest form, which it puts 0.05 eV below the one that is lowest in r²SCAN. The interstitial's hops calculated in r²SCAN are one from form A to form C, of 2.43 Å, with its saddle at 0.68 eV (0.50); one from form A to form B, of 2.48 Å, at 0.71 eV (0.57); one from form A to form B, in which 2 atoms move together, by 2.57 and 2.44 Å, at 0.71 eV (0.57). The potential's own energies, on structures that it relaxed and DFT didn't, give 0.50 eV in this supercell. Taken as they stand, DFT's give a path along b at 0.68 eV. That figure is at best an upper limit, and doesn't count as a value. The potential's own figures are also in doubt, since the top of a hop that may decide the barrier changes from 0.81 to 0.24 eV between supercells of 64 and 320 atoms. Within one search, any second potential only recalculates the energies, with no atom moved, and its figures aren't given here."]}, "run_times": {"this_calculation": ["The learned potential PET-MAD, relaxations and nudged elastic bands for an interstitial's hops, then single points of the smaller cell in PET-OMat (65 atoms, at least 21 paths, minima and saddles relaxed again with 321 atoms): 2.7 h on 16 vCPUs (AMD EPYC).", "The learned potential PET-MAD, finite-difference Hessian to precondition DFT's steps, 7 runs (65 atoms): 30 to 59 s each on 4 vCPUs, summing to 4.8 min.", "r²SCAN single point, 14 runs (65 atoms, 45 k-points): 50 s to 2.9 min each on 16 vCPUs, summing to 25 min.", "Together these used 51 vCPU-hours."]}}